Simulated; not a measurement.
{"formula": "MoSi2", "space_group": "I4/mmm", "property": "dilute substitutional solute", "of": {"solute": "Pt"}, "method": {"name": "r²SCAN supercell, relaxed in a fixed cell and corrected for its strain", "program": "dft", "known_error": "In pure non-magnetic metals, plain r²SCAN missed 22 measured heats of solution by 0.13 eV on average and up to 0.5, 32 changes of volume by 0.6 Å³ and up to 3.8, with transition metals' the worst, and 18 bindings with a vacancy by 0.07 eV and up to 0.2, and all three heats at saturation were 0.3 to 0.7 eV too high; no compound was checked."}, "notes": ["One atom of Pt took the place of one of Mo or Si in a supercell of 60 atoms that repeats every 10.1 Å, and the atoms were relaxed in the fixed cell. Each of two unlike sites was calculated.", "No site between the atoms was calculated. Each relaxation kept its starting symmetry, so a lower form with less would have been missed. Zero-point motion and the entropy of vibrations are left out."], "values": {"replaces": "Mo", "heat_of_solution_from_its_element_eV": 0.91, "chemical_potential_of_the_replaced_atom_for_that_heat_from_its_element_eV": -1.41, "heat_of_solution_at_saturation_eV": 2.29, "change_of_volume_Å3_per_solute_atom": 2.3, "strongest_binding_with_a_neighbouring_vacancy_that_is_not_rare_at_that_chemical_potential_eV": null}, "structure": {"cell": {"a": 3.202, "c": 7.819}, "sites": [["Mo", "2a", 0, 0, 0], ["Si", "4e", 0, 0, 0.3353]], "relaxed_in": "r²SCAN", "starting_structure": "a measured one from the Crystallography Open Database"}, "ground_state": {"method": "r²SCAN", "program": "dft", "energy_above_hull_meV_per_atom": 0, "magnetic_order": "none"}, "notes_on_the_results": {"notes": ["With a lone vacancy of Si, a check fails. The electrons or holes that it frees crowd the bands of so small a supercell, which can make its energy far too high. So any figure below for the binding energy is only as calculated, and doesn't count as a value.", "Its heat of solution on Mo is 0.91 eV, counted from fcc Pt (space group Fm-3m). That is for the growth of the host that favours the solute most, with a chemical potential, counted from the element at 0 K, of −1.41 eV for Mo, in equilibrium with elemental Si. It would be 1.97 eV on Si, in the growth that favours each. So those differences aren't site preferences. In a growth in which the host is poorest in Mo, the Pt prefers the site of Mo to that of Si by 1.61 eV. In a growth in which the host is poorest in Si, the Pt prefers the site of Si to that of Mo by 0.05 eV. At saturation the heat on Mo is 2.29 eV, with chemical potentials, counted from the elements at 0 K, of −1.38 eV for Pt and −1.41 eV for Mo, in equilibrium with elemental Si and solid PtSi from the Materials Project. The higher that is, the less dissolves.", "Relaxing moves the nearest atoms: 10 Si by 0.05 Å outwards on average. By the cell's stress and the host's bulk modulus, each atom of Pt would swell the crystal by 2.3 Å³, or 17% of a mean atom's volume. The Pt has next to no moment.", "Its binding energy with a vacancy of Mo at 3.20 Å is 0.22 eV, so they attract. There the Pt, which is on Mo, moves 0.22 Å towards the empty site. With other neighbours it is 2.31 eV for Si at 2.62 Å and 2.07 eV for Si at 2.60 Å. Each is counted from the solute and the vacancy in cells of their own, with every cell corrected for its strain. A lone vacancy takes 2.51 eV on Mo and 2.95 eV on Si, in the growth for which the heat of solution is given. A kind that takes over 0.3 eV more than the cheapest is rare, and its binding doesn't count."]}, "run_times": {"this_property": ["Choice of a supercell: 4 s on 16 vCPUs (Intel Xeon).", "r²SCAN single point, 3 runs (3 atoms, 4,000 k-points): 35 to 55 s each on 4 vCPUs (Intel Xeon), summing to 2.4 min.", "r²SCAN single point, 17 runs: from 20 s (59 atoms, 3×3×3 k-mesh, spin-polarised) to 4.3 min (59 atoms, 200 k-points) on 16 vCPUs (AMD EPYC), summing to 23 min.", "r²SCAN relaxation in a fixed cell, 14 runs (3×3×3 k-mesh): from 16 s (60 atoms, 4 steps) to 70 s (59 atoms, 6 steps) on 16 vCPUs (AMD EPYC), summing to 7.5 min.", "Together these used 8.4 vCPU-hours.", "Its runs, timed or not, include those on the perfect crystal, but not any shared ones behind its elements' energies and its competing phases."]}}